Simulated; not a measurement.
{"formula": "Mg6FeVO8", "space_group": "Cmmm", "property": "band gap and magnetic moments under pressure", "method": {"name": "r²SCAN+U (U = 2.5 eV on Fe and 1 eV on V), from cells of slightly less and more volume with the shape and atoms relaxed, at 0 K", "program": "dft", "known_error": "In our tests of r²SCAN on nine mostly stiff crystals without moments, the gap's dE/d ln V was on average 1.0 eV from the measured one and its dE/dP 7 meV per GPa, though a soft crystal's error per GPa can be many times that, and those tests say nothing of a magnet's slopes."}, "notes": ["The remaining notes are on the crystal's structure and ground state.", "In our tests on oxides, the gap in r²SCAN with a U missed measured ones by 0.5 eV on average, and was about as often too wide as too narrow.", "r²SCAN+U can choose the wrong magnetic order, or give one to a crystal that really has none.", "With a U, an order of the d orbitals can distort a crystal far more than it really does."], "caution": "Some of these results are doubtful; see the notes after them.", "values": {"gap_slope_with_pressure_meV_per_GPa": null, "gap_slope_with_log_volume_eV": null, "least_direct_gap_slope_with_log_volume_eV": null, "log_moment_slope_with_log_volume": 0.1, "hydrostatic_bulk_modulus_GPa": 171}, "structure": {"cell": {"a": 5.977, "b": 6.002, "c": 8.529}, "sites": [["Mg", "2a", 0, 0, 0], ["Mg", "2d", 0, 0, 0.5], ["Mg", "8m", 0.25, 0.25, 0.2504], ["Fe", "2b", 0.5, 0, 0], ["V", "2c", 0.5, 0, 0.5], ["O", "4e", 0.25, 0.25, 0], ["O", "4f", 0.25, 0.25, 0.5], ["O", "4k", 0, 0, 0.2495], ["O", "4l", 0, 0.5, 0.2507]], "relaxed_in": "r²SCAN+U (U = 2.5 eV on Fe and 1 eV on V)", "starting_structure": "a calculated one from the Materials Project"}, "ground_state": {"method": "r²SCAN+U", "program": "dft", "energy_above_hull_meV_per_atom": 64, "band_gap_eV": 1.85, "magnetic_order": "antiferromagnetic"}, "notes_on_the_results": {"notes": ["With 2% less and more volume (steps of 0.02 in ln V), and the shape and atoms relaxed, in the same magnetic order, the pressure changes by +3.56 and −3.28 GPa, which is a bulk modulus of 171 GPa. Each 1% of volume changes a by 0.33%, b by 0.32% and c by 0.35%.", "The r²SCAN+U gap changes by +14 meV when squeezed and by −107 meV when stretched. Those make no single slope. The squeezed side alone gives a dE/d ln V of −0.72 eV and the stretched side −5.36, and neither counts as a result.", "The least direct gap is given no slope, since the cell folds the bands of a smaller one.", "The integral of the spin density's size, which is 0.43 μB per atom, changes by −0.20% when squeezed and by +0.19% when stretched, so d ln m/d ln V is 0.10.", "The remaining notes are on the crystal's structure and ground state.", "The crystal's structure is within 0.1 Å of space group P4/mmm.", "The crystal's relaxation began in space group P4/mmm with 16 atoms in the primitive cell, and didn't keep that symmetry.", "Another structure of this formula, one from the Materials Project in space group P4/mmm too but with its atoms arranged differently, lies 6 meV per atom below the crystal.", "The lowest calculated mixture of competing phases rests on the fitted energy of Fe, with which that metal's compounds are usually off by 0.1 eV for each of its atoms, and seldom by over 0.3. Alloys and other metal-rich compounds of Fe are left out in r²SCAN+U, and one of them might lower the mixture."]}, "run_times": {"this_property": ["r²SCAN+U relaxation in a fixed cell, 6 runs (32 atoms, 144 k-points, spin-polarised): from 22 s (1 step) to 60 s (3 steps) on 16 vCPUs, summing to 4.5 min.", "r²SCAN+U single point with band energies, 3 runs (32 atoms, 144 k-points, bands at 48 k-points, spin-polarised): 25 to 52 s each on 16 vCPUs (Intel Xeon), summing to 1.7 min.", "Together these used 99 vCPU-minutes."]}}